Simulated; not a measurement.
{"formula": "KYMnSe3", "space_group": "Cmcm", "property": "Bader charges", "method": {"name": "r²SCAN+rVV10, with Bader's analysis of the density", "program": "our DFT code", "known_error": "In our tests on over 100 crystals, our DFT code's and VASP's mean charges of an element differed by 0.01 e in the median, and by about 0.3 e at most, in perchlorates, where our DFT code's match a calculation with all the electrons."}, "notes": ["A Bader charge is not an oxidation state: in a salt it's usually smaller, and in an alloy it also counts how the atoms share the space.", "Our own script averages the atoms' charges, and gives any maximum of the density on a bond between two like atoms of a non-metal or metalloid to those atoms.", "The remaining notes are on the crystal's structure and ground state.", "Without a U, the gap in r²SCAN+rVV10 of a compound with moments on an open d shell can be several times too narrow.", "r²SCAN+rVV10 can choose the wrong magnetic order, or give one to a crystal that really has none."], "values": {"mean_charges_e": {"K": 0.83, "Y": 1.95, "Mn": 1.01, "Se": -1.26}, "mean_basin_volumes_Å3": {"K": 21.7, "Y": 15.1, "Mn": 14.1, "Se": 37.6}}, "structure": {"cell": {"a": 4.143, "b": 14.411, "c": 10.968}, "sites": [["K", "4c", 0, 0.2551, 0.25], ["Y", "4a", 0, 0, 0], ["Mn", "4c", 0, 0.5372, 0.25], ["Se", "4c", 0, 0.9344, 0.25], ["Se", "8f", 0, 0.3701, 0.5604]], "relaxed_in": "r²SCAN+rVV10", "starting_structure": "a calculated one from the Alexandria database"}, "ground_state": {"method": "r²SCAN+rVV10", "program": "our DFT code", "energy_above_hull_meV_per_atom": 24, "magnetic_order": "antiferromagnetic"}, "run_times": {"this_property": ["Our DFT code, r²SCAN+rVV10 single point with Bader charges (24 atoms, 60 k-points, spin-polarised): 2.2 min on 16 vCPUs (Intel Xeon)."]}}